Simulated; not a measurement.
{"material": "amorphous Ge₂₃Si₁₁Se₄₀S₂₆", "family": "infrared chalcogenide glasses", "design": {"base": "Se", "second": "S", "second_percent": 26, "third": "Si", "third_percent": 11, "fourth": "Ge", "fourth_percent": 23}, "nominal_atomic_percent": {"Ge": 23.0, "S": 26.0, "Se": 40.0, "Si": 11.0}, "method": "One cell of this glass, which learned potentials quenched from the melt and DFT then relaxed. One cell's values scatter about the glass's. The melts were cooled under a load, which was chosen to bring six trial glasses near their measured densities. So fast a quench leaves more disorder than a real glass has, and the composition may really crystallise or unmix. VASP then calculated the cells in r²SCAN+rVV10 at one k-point, without spin. A cell counts as relaxed if no force is over 0.15 eV/Å. A learned potential proposes how the ions follow a strain or a field, and directions in which it slides are pinned. That can leave one cell's modulus a fifth too high. The moduli are Voigt's averages, an upper bound. Neighbours are counted within 0.4 Å of the sum of their covalent radii but not across four-membered rings, and their means are over the atoms. The mean bond length averages each kind of bond's median. The formation energy is from the elements' crystals and molecules, whose runs had their own cutoff and k-meshes, with no correction. The electrons' responses are plain r²SCAN's. The spectrum is of independent electrons on a finer mesh, with the empty bands raised by HSE06's shift. Tauc's line is fitted where α is 100,000 to 400,000 per cm. The index is at 1550 nm, from that spectrum alone. The index leaves out the defects' absorption, below the Tauc gap or under 0.25 eV in r²SCAN. A nearly gapless cell's index can be a fifth from the others'.", "check_against_measurements": {"summary": "Against measurements on chalcogenide films and glasses, this method's mean error, and its root-mean-square error in a change, were: density 3% low and 4% (32 cases, and 1 with no value); Young's modulus 14% low and 20% (32 cases); index 7% high and 11% (18 cases); dielectric constant κ 4% high and 24% (8 cases, and 2 with no value); Tauc gap 22% low and 29% (27 cases). Over amorphous materials of all sorts, they were 1% high and 2% for 50 bond lengths, and 1% high and 13% for 53 coordination numbers. Between like materials the Tauc gap did no better than predicting no change. There were too few cases to judge dielectric constant κ. No formation energy or thermal conductivity was compared.", "properties": {"density": {"bar": "met", "least_change_taken_as_resolved": "10%"}, "Young's modulus": {"bar": "missed, with an error in a change of 20%, against a bar of 13% and 44% for predicting no change", "least_change_taken_as_resolved": "22%"}, "refractive index": {"bar": "missed, with an error in a change of 11%, against a bar of 3.5% and 22% for predicting no change", "least_change_taken_as_resolved": "13%"}, "mean bond length": {"bar": "missed, with an error in a change of 2.7% among films, against a bar of 2% and 22% for predicting no change", "least_change_taken_as_resolved": "4%"}, "mean coordination number": {"bar": "missed, with an error in a change of 13% (15% among films), against a bar of 10% and 69% for predicting no change", "least_change_taken_as_resolved": "17%"}}, "failed": {"Tauc gap, between like materials": "an error in a change of 29%, against a bar of 9% and 24% for predicting no change"}}, "atoms_in_the_cell": {"Ge": 23, "S": 26, "Se": 40, "Si": 11}, "density_g_per_cm3": 3.403, "youngs_modulus_gpa": 11.868, "mean_coordination": 2.68, "mean_bond_length_angstrom": 2.293, "formation_energy_ev_per_atom": -0.324, "bulk_modulus_gpa": 10.239, "shear_modulus_gpa": 4.541, "failures": [], "structure_from_the_learned_potential": {"cubic_cell_side_angstrom": 14.126, "positions_angstrom": {"Ge": [[12.028, 11.055, 7.488], [1.517, 12.201, 7.611], [10.539, 11.697, 9.941], [4.086, 13.852, 3.513], [9.202, 12.205, 13.15], [10.947, 0.332, 0.716], [4.529, 13.921, 9.304], [2.074, 6.038, 10.82], [5.815, 2.93, 3.781], [7.578, 0.261, 5.567], [4.466, 9.978, 7.57], [1.592, 1.785, 14.073], [0.908, 3.732, 8.392], [7.354, 8.49, 12.01], [11.741, 3.758, 6.276], [7.362, 9.677, 0.55], [2.811, 2.756, 5.483], [8.726, 0.401, 9.291], [6.604, 12.108, 5.219], [11.109, 6.965, 5.0], [3.299, 7.29, 2.213], [6.141, 6.428, 2.35], [13.413, 10.155, 10.782]], "S": [[4.988, 11.802, 3.746], [4.289, 6.116, 10.43], [0.161, 3.56, 14.065], [8.995, 0.759, 13.715], [4.58, 7.76, 7.213], [3.813, 3.894, 3.86], [11.646, 11.231, 5.334], [10.526, 1.271, 10.338], [9.112, 13.918, 7.173], [0.664, 2.704, 4.918], [9.66, 3.586, 7.077], [2.587, 9.203, 1.274], [4.857, 7.56, 3.784], [11.951, 1.564, 5.952], [0.523, 1.548, 8.324], [12.853, 7.973, 6.041], [7.526, 8.653, 9.83], [12.516, 0.515, 13.282], [7.143, 5.453, 8.519], [7.644, 6.285, 12.131], [1.456, 0.373, 12.371], [2.229, 12.931, 9.471], [1.792, 6.774, 12.911], [9.05, 9.547, 13.134], [11.826, 11.469, 11.745], [1.554, 7.309, 9.071]], "Se": [[5.543, 9.422, 13.173], [6.548, 11.07, 7.345], [12.839, 7.9, 11.141], [1.222, 6.568, 3.038], [0.024, 10.261, 8.371], [10.271, 6.125, 9.588], [9.021, 7.141, 6.091], [5.67, 1.063, 2.347], [10.961, 3.793, 12.767], [2.964, 4.266, 7.301], [1.152, 10.331, 12.184], [3.762, 2.542, 13.652], [7.301, 12.129, 0.957], [10.917, 12.242, 1.647], [0.894, 4.042, 10.747], [13.106, 4.999, 7.755], [2.416, 13.086, 2.022], [6.654, 2.393, 5.956], [6.974, 1.91, 9.475], [0.185, 13.223, 5.878], [11.686, 4.852, 4.162], [11.551, 2.184, 1.995], [7.505, 2.887, 11.583], [10.406, 9.765, 8.604], [11.853, 13.129, 8.578], [8.315, 12.401, 10.534], [9.054, 0.421, 3.652], [13.163, 8.307, 0.513], [1.047, 0.84, 2.049], [11.071, 8.444, 3.153], [8.427, 10.879, 4.244], [7.412, 4.533, 3.022], [3.577, 0.492, 5.723], [0.212, 10.313, 3.469], [8.02, 7.815, 1.865], [4.53, 5.955, 0.702], [2.772, 10.834, 6.153], [3.941, 9.849, 9.861], [4.845, 13.366, 11.752], [3.693, 2.056, 9.959]], "Si": [[14.027, 1.31, 6.329], [3.483, 1.027, 11.925], [8.106, 6.574, 10.059], [8.892, 12.477, 2.737], [12.547, 9.465, 4.547], [12.446, 2.539, 14.023], [0.296, 8.273, 12.752], [0.696, 8.577, 2.067], [3.67, 7.699, 9.132], [9.607, 2.103, 12.065], [9.132, 5.519, 7.708]]}}, "structure_relaxed_by_dft": {"cubic_cell_side_angstrom": 14.283, "positions_angstrom": {"Ge": [[12.043, 11.132, 7.416], [1.29, 12.225, 7.828], [10.533, 11.841, 9.897], [3.956, 13.952, 3.772], [9.132, 12.093, 13.627], [10.918, 0.551, 0.374], [4.212, 13.555, 9.491], [2.213, 6.16, 10.855], [5.728, 2.866, 4.065], [7.613, 0.351, 5.639], [4.517, 10.191, 7.558], [1.747, 1.745, 14.227], [0.865, 3.752, 8.564], [7.654, 8.725, 12.6], [11.781, 3.839, 6.527], [7.258, 9.45, 1.356], [2.735, 2.737, 5.66], [8.846, 0.506, 9.308], [6.691, 12.329, 5.233], [11.196, 6.961, 4.958], [3.519, 7.221, 2.215], [6.356, 6.113, 2.259], [13.468, 10.164, 10.85]], "S": [[4.958, 11.933, 3.893], [4.402, 6.245, 10.33], [0.32, 3.539, 14.213], [9.108, 1.065, 13.438], [4.437, 7.974, 7.09], [3.775, 3.943, 4.109], [11.888, 11.27, 5.219], [10.759, 1.338, 10.166], [9.191, 14.154, 7.163], [0.569, 2.662, 5.109], [9.675, 3.821, 7.331], [2.757, 9.145, 1.289], [5.238, 7.581, 3.587], [11.981, 1.635, 6.246], [0.467, 1.565, 8.544], [12.969, 7.956, 5.974], [7.93, 9.168, 10.406], [12.707, 0.524, 13.319], [7.342, 6.082, 8.731], [8.131, 6.537, 12.326], [1.457, 0.333, 12.552], [1.834, 12.938, 9.764], [2.02, 6.924, 12.948], [9.18, 9.672, 14.024], [11.798, 11.409, 11.709], [1.595, 7.465, 9.166]], "Se": [[5.681, 9.325, 13.58], [6.682, 11.115, 7.274], [13.055, 7.868, 11.306], [1.448, 6.591, 3.182], [14.124, 10.23, 8.368], [10.547, 6.519, 9.605], [9.142, 7.268, 6.068], [5.468, 1.032, 2.605], [11.537, 3.864, 12.499], [2.907, 4.246, 7.468], [1.092, 10.423, 12.207], [3.949, 2.353, 13.692], [7.247, 12.808, 0.872], [10.768, 12.681, 1.477], [1.048, 4.135, 10.897], [13.22, 5.044, 7.984], [2.206, 13.243, 2.336], [6.531, 2.347, 6.257], [7.025, 1.881, 9.948], [0.057, 13.392, 6.077], [11.764, 4.772, 4.332], [11.591, 2.359, 1.709], [8.17, 3.539, 11.197], [10.337, 9.945, 8.475], [11.971, 13.191, 8.548], [8.424, 12.721, 10.478], [8.991, 0.721, 3.682], [13.516, 8.213, 0.513], [1.13, 1.011, 2.11], [11.163, 8.411, 3.086], [8.571, 11.34, 4.134], [7.423, 4.221, 3.187], [3.477, 0.476, 5.98], [0.245, 10.243, 3.45], [8.254, 7.096, 1.421], [4.531, 5.64, 0.796], [2.804, 11.27, 6.29], [4.17, 9.954, 9.873], [4.704, 13.189, 11.933], [3.728, 1.699, 9.974]], "Si": [[14.066, 1.328, 6.568], [3.517, 0.81, 12.022], [8.445, 7.084, 10.296], [8.706, 13.013, 2.58], [12.68, 9.428, 4.466], [12.735, 2.572, 13.992], [0.411, 8.313, 12.849], [0.878, 8.516, 2.086], [3.713, 7.846, 9.081], [9.962, 2.315, 11.898], [9.271, 5.837, 7.852]]}}, "run_times": ["melt and quench on a learned NEP in LAMMPS, and an anneal on PET-MAD-S 1.6, 6 runs (100 atoms): 1,067 to 1,987 s each on 4 vCPUs (AMD EPYC).", "r²SCAN+rVV10 relaxation in VASP, 6 runs (100 atoms): 408 to 2,350 s each on 16 vCPUs (AMD EPYC).", "r²SCAN response to a field in VASP, 4 runs (100 atoms): 2,158 to 3,522 s each on 16 vCPUs (AMD EPYC).", "r²SCAN+rVV10 force constants in VASP, 4 runs (100 atoms): 558 to 2,065 s each on 16 vCPUs (AMD EPYC, Intel Xeon).", "r²SCAN+rVV10 elastic constants in VASP, 6 runs (100 atoms): 1,011 to 1,539 s each on 16 vCPUs (AMD EPYC, Intel Xeon).", "HSE06 levels in VASP, 4 runs (100 atoms): 236 to 1,313 s each on 16 vCPUs (AMD EPYC).", "r²SCAN optical spectrum in VASP, 4 runs (100 atoms): 458 to 934 s each on 16 vCPUs (AMD EPYC)."]}